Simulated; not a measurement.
{"formula": "NbCrFe", "space_group": "Imma", "property": "altermagnetism and spin splitting", "method": {"name": "r²SCAN", "program": "dft", "known_error": "Its classing of a given order agreed with a second analysis for all 137 antiferromagnets in our tests, so it is as sure as the calculated order and structure."}, "notes": ["The remaining notes are on the crystal's structure and ground state.", "r²SCAN puts the magnetic metals Cr, Fe and Co too low in energy beside many of their compounds, so one that has been made can seem unstable, most of all where that element is among its competing phases.", "r²SCAN can give a metal moments that are too large, or that the real one lacks, and can choose the wrong order."], "caution": "The crystal's structure or ground state is in some doubt; see the notes after the results.", "structure": {"cell": {"a": 4.797, "b": 4.864, "c": 7.037}, "sites": [["Nb", "4e", 0, 0.25, 0.6237], ["Cr", "4c", 0.25, 0.25, 0.25], ["Fe", "4a", 0, 0, 0]], "relaxed_in": "r²SCAN", "starting_structure": "a calculated one from the Alexandria database"}, "values": {"is_altermagnet": false, "largest_spin_moment_within_a_sphere_μB": 2.34, "best_other_order_less_best_altermagnet_meV_per_magnetic_atom": -110}, "ground_state": {"method": "r²SCAN", "program": "dft", "energy_above_hull_meV_per_atom": 108, "magnetic_order": "antiferromagnetic"}, "notes_on_the_results": {"notes": ["In the calculated order, spins are parallel out to 2.45 Å, and opposed in all of the Cr–Fe pairs at 4.19 Å and in none at 4.22 Å. The real crystal's pattern can be another.", "It isn't an altermagnet, since a translation takes one spin's atoms to the other's, which makes the two spins' bands the same at every k-point. Of the orders that were searched, the best altermagnet lies 110 meV per magnetic atom higher. That compares the best order of each sort on the structure and k-points of the search's rougher runs, and so leaves out what each gains by relaxing.", "The remaining notes are on the crystal's structure and ground state.", "Another structure of this formula, one from the Materials Project in space group Amm2, lies 7 meV per atom below the crystal.", "In its magnetic order, a distortion strains the crystal by up to 1.5%, which is averaged out in the structure that is given."]}}